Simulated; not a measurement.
{"formula": "Er2Ge2O7", "space_group": "P4_12_12", "property": "relaxed structure and formation energy", "method": {"name": "r²SCAN", "program": "our DFT code", "known_error": "On compounds of trivalent lanthanides with 4f in the core in our tests, it missed measured volumes by 1.5% and five formation enthalpies by 0.1 eV per atom on average. Its competing phases and elements may have used any of our builds. Put on one zero, their energies agreed within 0.13 meV per atom in nine of ten, but about one magnetic run in fifty ended in another state."}, "notes": ["A learned potential took the relaxation's first steps, and DFT finished it. No distortion of lower symmetry was looked for, except any that an order of spins or orbitals brings, so the crystal may be unstable against one.", "The hull is built from a list of measured and predicted phases of these elements, in the same method. Most of those were relaxed by a learned potential and then loosely by DFT, which in a few left the potential's cell as it was.", "A label such as O1 counts that element's sites, in the structure's order.", "A real form can lie above another if it is made at high pressure or temperature. DFT can also misrank two forms, as r²SCAN puts rutile above anatase, and hcp Co above bcc.", "Er is calculated as trivalent, with its 4f electrons held in the core, so their moment and levels are left out. Its PAW file is pslibrary's, regenerated with an added f projector that was set by agreement with VASP.", "Holding 4f in the core leaves false steps in formation energy from one lanthanide to the next. In our tests against measurement, and relative to La₂O₃, the sesquioxides in plain r²SCAN are bound too weakly by 0.4 eV for each Pr, 0.25 for Nd and 0.1 for Sm, and too strongly by up to 0.1 for Tb to Er and 0.2 for Tm. Gd's and Lu's, with 4f in the valence, are 0.15 and 0.2 too weak on that scale. The steps are smaller in alloys. The energy above the hull mostly cancels these steps. A frozen 4f shell overstates the lanthanides' contraction. In our r²SCAN tests against measured cells, insulators' volumes were typically 2% too large with Pr or Nd and 1 to 2% too small with Dy to Tm, against 0.5% too large with Y, La or Lu.", "The gap in r²SCAN is usually too narrow, but the 4f levels that are left out, above all Pr's and Tb's, can really lie inside a wide gap, and make the real one narrower still."], "structure": {"cell": {"a": 6.754, "c": 12.304}, "sites": [["Er", "8b", 0.1265, 0.3546, 0.1145], ["Ge", "8b", 0.1005, 0.151, 0.6315], ["O", "4a", 0.8041, 0.8041, 0], ["O", "8b", 0.0342, 0.0778, 0.872], ["O", "8b", 0.0645, 0.6623, 0.179], ["O", "8b", 0.1432, 0.3192, 0.2942]], "relaxed_in": "r²SCAN", "before_relaxation": {"source": "a measured one from the Crystallography Open Database", "space_group": "P4_12_12", "cell": {"a": 6.778, "c": 12.34}, "sites": [["Er", "8b", 0.1244, 0.3527, 0.1145], ["Ge", "8b", 0.0996, 0.1521, 0.6304], ["O", "4a", 0.8055, 0.8055, 0], ["O", "8b", 0.0331, 0.0764, 0.8736], ["O", "8b", 0.0638, 0.6645, 0.1749], ["O", "8b", 0.1449, 0.3167, 0.2927]]}}, "values": {"formation_energy_eV_per_atom": -2.886, "energy_above_hull_meV_per_atom": 16, "band_gap_eV": 4.64, "gap_is_direct": true, "least_direct_gap_eV": 4.64, "density_g_per_cm3": 7.0, "volume_Å3_per_atom": 12.76, "magnetic_order_without_4f_moments": "none", "dimensions_of_bonding": 3, "is_polar": false, "nearest_neighbours_Å": {"Ge–O": 1.74, "Er–O": 2.2}, "neighbours": {"Er": "7 O at 2.20 to 2.52 Å [1 more O at 3.37 Å]", "Ge": "4 O (2 at 1.74, 1 at 1.77 and 1 at 1.78 Å) [GeO₄ tetrahedron, angles 95 to 125°]", "O1": "2 Ge at 1.77 Å (135° apart)", "O2": "1 Ge at 1.74 Å and 2 Er at 2.20 and 2.34 Å", "O3": "1 Ge at 1.78 Å and 3 Er (1 at 2.26, 1 at 2.36 and 1 at 2.52 Å)", "O4": "1 Ge at 1.74 Å and 2 Er at 2.23 and 2.25 Å"}, "shortest_distances_of_other_pairs_Å": {"Er–Ge": 3.2, "Ge–Ge": 3.27, "Er–Er": 3.56}, "lowest_mixture_of_other_formulas": [{"formula": "Er2GeO5", "space_group": "Pnma", "share_of_atoms": 0.727, "formation_energy_eV_per_atom": -3.231, "structure_is_by_analogy": true}, {"formula": "GeO2", "space_group": "P4_2/mnm", "share_of_atoms": 0.273, "formation_energy_eV_per_atom": -1.818, "structure_is_from": "the Materials Project"}], "energy_above_that_mixture_meV_per_atom": -40}, "measured": ["Measured at an unlisted temperature: a = 6.778 Å and c = 12.340 Å (Kristallografiya 15, 47, 1970; COD 1528082). The relaxed volume is 1.0% smaller. In the measured cell, the relaxed fractional coordinates put every atom within 0.06 Å of its measured place.", "Measured: density 6.94 g/cm³ (single crystal, X-ray density, X-ray diffraction).", "Measured: volume 12.88 Å³/atom (diffraction)."], "notes_on_the_results": {"notes": ["Through its 7 O, Er shares edges with 5 Er and 1 Ge, and corners with 5 Ge. Through its 4 O, Ge shares an edge with 1 Er, and corners with 5 Er and 1 Ge (Ge–O–Ge 135°).", "The formation energy is relative to hcp Er (taken without spin, though weak 5d moments would lower that metal by about 20 meV per atom in r²SCAN with 4f frozen), diamond Ge and O₂ molecules.", "The crystal lies 16 meV per atom above another structure of this formula, one built by analogy with a form of Ho₂Ge₂O₇, in space group Fd-3m. That structure has a formation energy of −2.901 eV per atom and 10.9 Å³ per atom, and is listed with 22 atoms in its primitive cell. On its own mesh of k-points, that structure's gap is 4.2 eV in r²SCAN.", "The relaxed crystal is itself among the listed phases, one from the Materials Project, and the Materials Project or the COD lists a sample in its space group.", "No moments survive from a start with parallel spins.", "The band gap is direct, at Γ."]}, "run_times": {"relaxation_and_ground_state": ["The learned potential PET-OMat, first guess at the structure, which DFT may not use (44 atoms): 12 s on 4 vCPUs (AMD EPYC).", "Our DFT code, r²SCAN single point (44 atoms, 16 k-points, spin-polarised): 43 s on 4 vCPUs (AMD EPYC).", "Our DFT code, r²SCAN single point (44 atoms, 64 k-points): 18 s on 16 vCPUs (AMD EPYC).", "Our DFT code, r²SCAN relaxation (44 atoms, 16 k-points, 6 steps): 18 s on 16 vCPUs (AMD EPYC).", "Our DFT code, r²SCAN single point with band energies (44 atoms, 16 k-points, bands at 30 k-points): 17 s on 16 vCPUs (AMD EPYC).", "Our DFT code, r²SCAN single point with band energies (44 atoms, 16 k-points, bands at 3 k-points): 27 s on 4 vCPUs (AMD EPYC).", "Together these used 20 vCPU-minutes."]}}